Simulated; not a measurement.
{"formula": "MgAl2S4", "space_group": "Pnma", "property": "point defect", "of": {"defect": "S on Al's site", "site": ["Al", "4c", 0.4149, 0.25, 0.91]}, "method": {"name": "HSE06 supercell at one k-point, with the atoms held where r²SCAN left them after a search in PBEsol, and corrected for its size", "program": "VASP 6.6.1, with our DFT code for the band gap and the permittivities, and pydefect 0.10.1 for the correction", "known_error": "This sort of defect wasn't checked systematically, but donors' levels deeper than 0.1 eV were 0.3 eV from measured ones on average, and anion vacancies' 0.5 eV; it binds localised holes less deeply than our study in r²SCAN, by up to 2 eV in the widest gaps."}, "notes": ["VASP then ran HSE06 on six of the defect's structures and on the perfect cell, with the atoms held. Those are the states that were stable in r²SCAN or might become so, and the hybrid hasn't tested any other charge. The valence-band top is the perfect cell's highest level, moved by r²SCAN's step from its k-point to the true top, and the gap of 4.1 eV is HSE06's by our DFT code.", "Only the nearest neighbours are listed, so longer bonds may be left out.", "The remaining notes are on the crystal's structure and ground state.", "The gap in r²SCAN is typically 20 to 30% too narrow, by our tests."], "caution": "Some of these results are doubtful; see the notes after them.", "structure": {"cell": {"a": 12.549, "b": 7.234, "c": 5.925}, "sites": [["Mg", "4c", 0.2347, 0.25, 0.4979], ["Al", "4a", 0, 0, 0], ["Al", "4c", 0.4149, 0.25, 0.91], ["S", "4c", 0.0739, 0.25, 0.7711], ["S", "4c", 0.4158, 0.25, 0.2868], ["S", "8d", 0.158, 0.5048, 0.2396]], "relaxed_in": "r²SCAN", "starting_structure": "a measured one from the Crystallography Open Database"}, "values": {"host_band_gap_eV": 4.06, "stable_charges": [3, 1, 0, -1], "further_charges_may_be_stable": true, "transition_levels": [{"charges": "+3/+1", "above_valence_band_eV": 0.24, "below_conduction_band_eV": 3.83}, {"charges": "+1/0", "above_valence_band_eV": 1.55, "below_conduction_band_eV": 2.51}, {"charges": "0/-1", "above_valence_band_eV": 1.79, "below_conduction_band_eV": 2.27}]}, "ground_state": {"method": "r²SCAN", "program": "our DFT code", "energy_above_hull_meV_per_atom": 0, "magnetic_order": "none"}, "notes_on_the_results": {"notes": ["Charges from +3 to −1 were calculated, in a supercell of 112 atoms whose images lie 13.9 Å apart. There, at one mean-value k-point, away from Γ, VASP relaxed 20 defect structures with PBEsol, and then, with r²SCAN, the best at each charge that the defect held. A relaxation stops, often at its first step in the second functional, once it is predicted to gain under 4 meV more in the first or 8 meV in the second, and that gain is counted. One that runs out of steps may have up to 50 meV left. The size correction (after Kumagai and Oba) uses a static permittivity of 9.3 to 10.1 by axis. Of two sites it is on the one that is lowest at a charge of +3, by 0.32 eV in PBEsol. Its other charges were started only there, and on another site its levels may differ.", "As the Fermi level rises through the gap, the defect's charge goes from +3 to +1, then 0, then −1. (+3/+1) lies 0.24 eV above the valence-band top and 3.83 eV below the conduction-band bottom. It takes more than one electron at once, but there the charge +2 lies 0.00 eV higher, so near that a negative U isn't shown. (+1/0) lies 1.55 eV above the valence-band top and 2.51 eV below the conduction-band bottom. (0/−1) lies 1.79 eV above the valence-band top and 2.27 eV below the conduction-band bottom.", "Counting from the valence-band top, the study from r²SCAN's energies, in the same gap, has (+3/+2) at 0.17 eV; (+2/+1) at 0.28 eV; (+1/0) unsettled at 1.41 eV; (0/−1) at 2.07 eV. That study's energy at a charge of 0 isn't plain r²SCAN's, whose self-interaction tends to spread a carrier. The trapped hole's energy is taken from its orbital, as calculated in the same structure without that carrier.", "At a charge of +3, it has 4 S at 1.96 to 2.15 Å, where Al had 4 S at 2.23 to 2.27 Å. At a charge of +1, it has 3 S at 2.05 to 2.15 Å, where Al had 4 S at 2.23 to 2.27 Å (of which 1 S is now 3.56 Å away), and lies 1.2 Å off the site. At a charge of 0, with one unpaired electron and 70% of the atoms' spin on two S, it has 2 S at 2.06 Å, where Al had 4 S at 2.23 to 2.27 Å (of which 2 S are now 2.57 to 3.34 Å away), and lies 1.1 Å off the site. At a charge of −1, it has 2 S at 2.10 Å, where Al had 4 S at 2.23 to 2.27 Å (of which 2 S are now 2.75 to 3.22 Å away), and lies 0.9 Å off the site.", "With self-interaction taken out, the study in r²SCAN traps a hole 2.07 eV from the valence-band top, at a charge of 0. Methods can differ by half an eV or more on such a carrier, even on one structure.", "That near the valence-band top, and at so high a charge, (+3/+1) may not lie in the gap at all, given the error of the correction for the cell's size.", "In the study in r²SCAN, the last hole at a charge of +3 is bound hardly more deeply, if at all, than one that traps itself in the perfect crystal, which gains 0.26 eV with its self-interaction avoided. So it may belong or pass to the host, and that charge may not be stable. HSE06 often makes so wide a gap too narrow, by a few tenths of an eV or, in the widest, by over 2 eV, so levels may lie further from one edge or both than is given, and one just inside the true gap may be missed.", "The remaining notes are on the crystal's structure and ground state.", "Only estimates put some other structures of this formula higher, so one may still be lower. They rest on stored DFT results in ABINIT's r²SCAN, shifted by a fit to the scale of our DFT code's r²SCAN. Only the shift depends on structures that a learned potential relaxed."]}, "run_times": {"this_property": ["Our DFT code, r²SCAN single point (28 atoms, 16 k-points): 13 s on 4 vCPUs (AMD EPYC).", "Our DFT code, HSE06 single point with band energies (28 atoms, 18 k-points, bands at 4 k-points): 3.2 min on 16 vCPUs (AMD EPYC).", "Our DFT code, r²SCAN single point with band energies (28 atoms, 40 k-points, bands at 4 k-points): 18 s on 4 vCPUs (AMD EPYC).", "Our DFT code, r²SCAN DFPT Γ-point phonons, permittivity and Born charges with their ground state (28 atoms, 16 k-points, further k-points of its own for the field's response): 67 s on 16 vCPUs (AMD EPYC).", "pydefect, finite-size charge corrections, 33 runs: 2 to 4 s each on 4 vCPUs, summing to 80 s.", "Its runs, timed or not, include those on the perfect crystal, and the semilocal search for the defect's structures."]}}